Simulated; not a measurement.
{"formula": "SmFeO3", "space_group": "Pnma", "property": "the gap in a hybrid made for molecules, with unscreened exchange at long range", "method": {"name": "a long-range corrected hybrid, starting from the crystal as relaxed in r²SCAN+U (U = 2.5 eV on Fe)", "program": "dft", "settings": {"hybrid": "CAM-B3LYP"}, "run_in": "CAM-B3LYP", "as_run": ["The DFT code calculated the crystal as relaxed in r²SCAN+U, with no atom moved and in its magnetic order, in CAM-B3LYP, which has 19% exact exchange at short range and 65% at long range, with parameters fitted to molecules."], "in_general": "CAM-B3LYP (Yanai et al., 2004) and LC-ωPBE (Vydrov and Scuseria, 2006) lack a crystal's screening. Spin–orbit coupling and zero-point motion are left out. Allowing for those, in our tests CAM-B3LYP's gaps were 1 to 3 eV too wide in semiconductors and main-group oxides, and LC-ωPBE's 4 to 5, reaching 5 and 7 with partly filled d shells. CAM-B3LYP was within about 1 eV in alkali halides and alkaline-earth fluorides. The DFT code gives the levels and the moments. Our own scripts find the band edges, taking levels between the k-mesh's points from a like hybrid of shorter range.", "caveats": ["The 4f electrons of Sm are held in the core, so these bands lack their levels, some of which may really lie inside a gap.", "Our PAW files hold the 4f electrons of Sm in the core, as those of a trivalent ion, so its 4f moments and levels are left out unless a method treats that shell by name."]}, "notes": ["The DFT code calculated the crystal as relaxed in r²SCAN+U, with no atom moved and in its magnetic order, in CAM-B3LYP, which has 19% exact exchange at short range and 65% at long range, with parameters fitted to molecules.", "The 4f electrons of Sm are held in the core, so these bands lack their levels, some of which may really lie inside a gap."], "structure": {"cell": {"a": 5.626, "b": 7.716, "c": 5.384}, "sites": [["Sm", "4c", 0.061, 0.25, 0.5157], ["Fe", "4a", 0, 0, 0], ["O", "4c", 0.4697, 0.25, 0.4024], ["O", "8d", 0.2012, 0.5512, 0.3]], "relaxed_in": "r²SCAN+U (U = 2.5 eV on Fe)", "starting_structure": "a measured one from the Crystallography Open Database"}, "values": {"band_gap_by_CAM-B3LYP_in_eV": 6.71}, "notes_on_the_results": {"notes": ["Band gap (CAM-B3LYP): 6.71 eV, direct, at the zone-boundary point k = (0, 0.5, 0.5). r²SCAN+U's own gap is 2.67 eV, and direct. Here k is in the reciprocal axes of the conventional cell.", "Moments in CAM-B3LYP: Fe 3.99 (3.93 before) μB, with a net moment of 0.00 μB per formula unit."]}, "run_times": {"this_calculation": ["CAM-B3LYP single point (20 atoms, 36 k-points, spin-polarised): 2.9 min on 16 vCPUs (AMD EPYC).", "The DFT code, double-range-separated hybrid single point with band energies (20 atoms, 36 k-points, bands at 8 k-points, spin-polarised): 6.0 min on 16 vCPUs (AMD EPYC).", "Together these used 2.4 vCPU-hours."]}}